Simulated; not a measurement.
{"series": "Exchange of Cl in MCp2Cl2 with HF, in the gas", "what_changes": "the central atom, M", "about": "These values are gathered from the members' own records, and the series may have further members that aren't given here. A pair of members is compared in the methods that have both. The methods disagree on it if two put it in opposite orders, each by more than any stated margin, and it's otherwise too close to tell if one is within that margin. Signs are counted likewise. A percentage is null where the mean size is within the margin. Agreement between methods doesn't show that they're right.", "quantities": [{"quantity": "the reaction's enthalpy at 298 K, in kJ/mol", "methods_and_checks": ["Single points, in Gaussian bases, on PBE0-D3(BJ) structures, with shared vibrational and spin–orbit terms. CCSD(T) is in a triple-zeta basis, with MP2's correction to quadruple zeta. A member may never have been made. The check that follows covers only the members that are marked as within it. On 30 measured exchange enthalpies (nearly all the mean, per ligand, of replacing all of a centre's halides, methyls or hydrides with HF or water), ωB97M-V is off by a mean of 5 kJ/mol (11%), and passes the marks that were set beforehand."], "members": [{"member": "TiCp2Cl2", "ωB97M-V": -13.4, "PBE0-D3(BJ)": -5.3, "r²SCAN-D4": -19.7, "ωB97M(2)": -2.8, "CCSD(T)": -1.8}, {"member": "ZrCp2Cl2", "ωB97M-V": -10.4, "PBE0-D3(BJ)": -2.5, "r²SCAN-D4": -14.7, "ωB97M(2)": -6.1, "CCSD(T)": -2.2}, {"member": "HfCp2Cl2", "note": "It's within the check.", "ωB97M-V": -12.4, "PBE0-D3(BJ)": -5.3, "r²SCAN-D4": -18.9, "ωB97M(2)": -7.9, "CCSD(T)": -11.6}], "agreement": {"margin": 4.0, "all methods": {"on_each_member's_sign": {"agree": 1, "disagree": 0, "too_close_to_tell": 2}, "on_each_pair's_order": {"agree": 0, "disagree": 0, "too_close_to_tell": 3}}, "PBE0-D3(BJ) against ωB97M-V": {"on_each_member's_sign": {"agree": 2, "disagree": 0, "too_close_to_tell": 1}, "on_each_pair's_order": {"agree": 0, "disagree": 0, "too_close_to_tell": 3}, "mean_difference": 7.7, "mean_absolute_difference_as_percent_of_the_mean_size": 63.8, "mean_absolute_difference_in_changes_between_members_as_percent_of_their_mean_size": null}, "r²SCAN-D4 against ωB97M-V": {"on_each_member's_sign": {"agree": 3, "disagree": 0}, "on_each_pair's_order": {"agree": 0, "disagree": 0, "too_close_to_tell": 3}, "mean_difference": -5.7, "mean_absolute_difference_as_percent_of_the_mean_size": 47.2, "mean_absolute_difference_in_changes_between_members_as_percent_of_their_mean_size": null}, "ωB97M(2) against ωB97M-V": {"on_each_member's_sign": {"agree": 2, "disagree": 0, "too_close_to_tell": 1}, "on_each_pair's_order": {"agree": 0, "disagree": 0, "too_close_to_tell": 3}, "mean_difference": 6.47, "mean_absolute_difference_as_percent_of_the_mean_size": 53.6, "mean_absolute_difference_in_changes_between_members_as_percent_of_their_mean_size": null}, "CCSD(T) against ωB97M-V": {"on_each_member's_sign": {"agree": 1, "disagree": 0, "too_close_to_tell": 2}, "on_each_pair's_order": {"agree": 0, "disagree": 0, "too_close_to_tell": 3}, "mean_difference": 6.87, "mean_absolute_difference_as_percent_of_the_mean_size": 56.9, "mean_absolute_difference_in_changes_between_members_as_percent_of_their_mean_size": null}}}, {"quantity": "the saddle point's enthalpy over the separate reactants at 298 K, in kJ/mol", "methods_and_checks": ["Single points, in Gaussian bases, on PBE0-D3(BJ) structures, with shared vibrational and spin–orbit terms. CCSD(T) is in a triple-zeta basis, with MP2's correction to quadruple zeta. A member may never have been made. The check that follows covers only the members that are marked as within it. A check on 9 measured activation energies (of β-hydride elimination from alkyls of B, Al and Ga, and of the decay of SiH4, Si2H6 and GeH4) missed its marks, as only 5 gave a saddle in PBE0. With ωB97M-V added for such saddles, 9 of the same cases give one, and ωB97M-V is off by a mean of 10 kJ/mol (6.3%), and most on Si2H6, whose saddle lies under its products. Its changes between like molecules are 83% off, and too few are clear for a verdict. Any complex of the two reactants isn't calculated here. Where a Lewis acid meets a base such as NH3 or H2O, the barrier from their complex can be higher by 100 kJ/mol or more."], "members": [{"member": "TiCp2Cl2", "ωB97M-V": 45.7, "PBE0-D3(BJ)": 46.8, "r²SCAN-D4": 39.2, "ωB97M(2)": 43.6, "CCSD(T)": 46.6}, {"member": "ZrCp2Cl2", "ωB97M-V": 9.8, "PBE0-D3(BJ)": 10.7, "r²SCAN-D4": -0.5, "ωB97M(2)": 16.3, "CCSD(T)": 18.6}, {"member": "HfCp2Cl2", "ωB97M-V": 17.8, "PBE0-D3(BJ)": 19.0, "r²SCAN-D4": 9.0, "ωB97M(2)": 23.8, "CCSD(T)": 25.6}], "agreement": {"margin": 4.0, "all methods": {"on_each_member's_sign": {"agree": 2, "disagree": 0, "too_close_to_tell": 1}, "on_each_pair's_order": {"agree": 3, "disagree": 0}}, "PBE0-D3(BJ) against ωB97M-V": {"on_each_member's_sign": {"agree": 3, "disagree": 0}, "on_each_pair's_order": {"agree": 3, "disagree": 0}, "mean_difference": 1.07, "mean_absolute_difference_as_percent_of_the_mean_size": 4.4, "mean_absolute_difference_in_changes_between_members_as_percent_of_their_mean_size": 0.8}, "r²SCAN-D4 against ωB97M-V": {"on_each_member's_sign": {"agree": 2, "disagree": 0, "too_close_to_tell": 1}, "on_each_pair's_order": {"agree": 3, "disagree": 0}, "mean_difference": -8.53, "mean_absolute_difference_as_percent_of_the_mean_size": 34.9, "mean_absolute_difference_in_changes_between_members_as_percent_of_their_mean_size": 10.6}, "ωB97M(2) against ωB97M-V": {"on_each_member's_sign": {"agree": 3, "disagree": 0}, "on_each_pair's_order": {"agree": 3, "disagree": 0}, "mean_difference": 3.47, "mean_absolute_difference_as_percent_of_the_mean_size": 19.9, "mean_absolute_difference_in_changes_between_members_as_percent_of_their_mean_size": 24.0}, "CCSD(T) against ωB97M-V": {"on_each_member's_sign": {"agree": 3, "disagree": 0}, "on_each_pair's_order": {"agree": 3, "disagree": 0}, "mean_difference": 5.83, "mean_absolute_difference_as_percent_of_the_mean_size": 23.9, "mean_absolute_difference_in_changes_between_members_as_percent_of_their_mean_size": 22.0}}}]}